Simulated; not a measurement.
{"formula": "Zr2Ge", "space_group": "P-62m", "property": "phonon spectrum", "method": {"name": "harmonic phonons by finite displacements in r²SCAN", "program": "The DFT code for the forces and phonopy 4.13 for the interpolation, with our own scripts for the force constants and sums", "known_error": "In our tests on crystals that r²SCAN makes metals without moments, the entropy at 298 K was typically 2% from the measured one and at worst 13% too low (13 crystals), the highest optical frequency at Γ, without any longitudinal shift, typically 4% and at worst 14% (14), and the zone's boundary wasn't tested."}, "notes": ["The force constants are from frozen waves at 6 distinct wavevectors, on a superlattice that is at least 14 Å across.", "The electrons are smeared by 0.15 eV, which weakens any anomaly that comes from the Fermi surface.", "The sums over the modes are given whether or not the crystal survives to each temperature, and leave out anharmonicity, thermal expansion and the electrons' part.", "The k-points can move a metal's low modes far: in our tests a denser mesh raised one by half in one metal, and made a large imaginary one real in another.", "An instability that the Fermi surface causes between the calculated wavevectors could be missed, as could a weak one to a uniform strain.", "The Debye temperature is that of a Debye spectrum with the same mean frequency, and can lie far from the usual one, which rests on the sound waves.", "The dispersion's lines are in the reciprocal axes of the conventional cell, and run from Γ up to the wave that doubles the primitive cell. A point with * is interpolated, which is least sure for the lowest branches, and can make a real mode imaginary."], "caution": "The crystal's structure or ground state is in some doubt; see the notes after the results.", "values": {"has_imaginary_modes": false, "highest_frequency_cm-1": 300, "optical_frequencies_at_gamma_cm-1": [105, 105, 135, 136, 136, 136, 137, 158, 162, 162, 179, 179, 182, 184, 192, 192, 202, 202, 210, 222, 222, 254, 254, 276], "frequencies_at_zone_boundary_cm-1": {"M": [74, 80, 82, 98, 115, 129, 130, 132, 138, 139, 151, 156, 157, 167, 169, 171, 174, 179, 187, 198, 213, 216, 219, 226, 248, 251, 276], "L": [96, 99, 120, 123, 128, 129, 136, 136, 146, 151, 154, 158, 158, 167, 167, 178, 184, 194, 203, 203, 204, 213, 224, 225, 241, 243, 297], "A": [105, 108, 108, 119, 119, 140, 141, 149, 149, 154, 154, 160, 160, 161, 161, 172, 177, 182, 185, 195, 209, 209, 231, 231, 241, 241, 300]}, "dispersion_cm-1": {"(ζ, 0, 0)": {"ζ = 0": [0, 0, 0, 105, 105, 135, 136, 136, 136, 137, 158, 162, 162, 179, 179, 182, 184, 192, 192, 202, 202, 210, 222, 222, 254, 254, 276], "ζ = 1/4*": [41, 45, 70, 101, 109, 125, 132, 134, 137, 143, 158, 159, 160, 171, 172, 183, 183, 186, 188, 193, 207, 215, 221, 225, 251, 252, 276], "ζ = 1/2": [74, 80, 82, 98, 115, 129, 130, 132, 138, 139, 151, 156, 157, 167, 169, 171, 174, 179, 187, 198, 213, 216, 219, 226, 248, 251, 276]}, "(ζ, ζ, 0)": {"ζ = 0": [0, 0, 0, 105, 105, 135, 136, 136, 136, 137, 158, 162, 162, 179, 179, 182, 184, 192, 192, 202, 202, 210, 222, 222, 254, 254, 276], "ζ = 1/3*": [89, 91, 91, 92, 109, 109, 140, 140, 144, 144, 148, 151, 157, 157, 166, 168, 174, 174, 194, 194, 214, 214, 223, 226, 249, 249, 276], "ζ = 1/2": [74, 80, 82, 98, 115, 129, 130, 132, 138, 139, 151, 156, 157, 167, 169, 171, 174, 179, 187, 198, 213, 216, 219, 226, 248, 251, 276]}, "(0, 0, ζ)": {"ζ = 0": [0, 0, 0, 105, 105, 135, 136, 136, 136, 137, 158, 162, 162, 179, 179, 182, 184, 192, 192, 202, 202, 210, 222, 222, 254, 254, 276], "ζ = 1/4": [73, 73, 105, 105, 106, 115, 129, 143, 143, 151, 151, 155, 155, 157, 160, 174, 183, 183, 187, 215, 216, 216, 223, 223, 249, 249, 287], "ζ = 1/2": [105, 108, 108, 119, 119, 140, 141, 149, 149, 154, 154, 160, 160, 161, 161, 172, 177, 182, 185, 195, 209, 209, 231, 231, 241, 241, 300]}}, "density_of_states": {"bin_width_cm-1": 20, "percent_of_modes": [0, 0, 1, 2, 6, 10, 10, 17, 16, 10, 10, 7, 7, 1, 2]}, "mean_frequency_cm-1": 169, "mean_frequency_by_element_cm-1": {"Zr": 166, "Ge": 175}, "debye_temperature_of_the_mean_frequency_K": 323, "widest_gap_cm-1": 22, "branch_groups": [{"branches": 24, "range_cm-1": [0, 231], "kinetic_energy_percent": {"Zr": 69, "Ge": 31}}, {"branches": 2, "range_cm-1": [241, 254], "kinetic_energy_percent": {"Zr": 55, "Ge": 45}}, {"branches": 1, "range_cm-1": [276, 300], "kinetic_energy_percent": {"Ge": 68, "Zr": 32}}], "zero_point_energy_meV_per_atom": 31.4, "vibrational_free_energy_meV_per_atom": {"50 K": 31, "100 K": 28, "200 K": 11, "298 K": -18, "600 K": -148, "1000 K": -379}, "vibrational_entropy_J_per_K_mol_atoms": {"50 K": 2.2, "100 K": 9.7, "200 K": 23.0, "298 K": 32.1, "600 K": 49.0, "1000 K": 61.7}, "isochoric_heat_capacity_J_per_K_mol_atoms": {"50 K": 6.0, "100 K": 15.6, "200 K": 21.9, "298 K": 23.5, "600 K": 24.6, "1000 K": 24.8}, "isochoric_specific_heat_at_298_K_J_per_g_K": 0.276, "mean_on_site_force_constant_N_per_m": {"Zr": 159, "Ge": 146}, "rms_displacement_along_one_axis_at_298_K_Å": {"Zr": 0.067, "Ge": 0.073}, "rms_displacement_along_one_axis_at_0_K_Å": {"Zr": 0.035, "Ge": 0.039}, "rms_displacement_by_axis_at_298_K_Å": {"Zr": {"c": 0.068, "perpendicular to c": 0.066}, "Ge": {"c": 0.075, "perpendicular to c": 0.072}}}, "structure": {"cell": {"a": 7.446, "c": 3.814}, "sites": [["Zr", "3f", 0.4048, 0, 0], ["Zr", "3g", 0.7433, 0, 0.5], ["Ge", "1a", 0, 0, 0], ["Ge", "2d", "1/3", "2/3", 0.5]], "relaxed_in": "r²SCAN", "starting_structure": "a calculated one from the Alexandria database"}, "ground_state": {"method": "r²SCAN", "program": "dft", "energy_above_hull_meV_per_atom": 28, "magnetic_order": "none"}, "notes_on_the_results": {"notes": ["The zone's boundary is listed only where a wave doubles the cell. The softest mode there has 65% of its kinetic energy on Zr and 35% on Ge, and moves the atoms mostly perpendicular to c. Ge moves furthest.", "The remaining notes are on the crystal's structure and ground state.", "The crystal lies 28 meV per atom above another structure of this formula, one built by analogy with a form of Hf₂Ge, in space group I4/mcm."]}, "run_times": {"this_property": ["r²SCAN single point (9 atoms, 768 k-points): 29 s on 4 vCPUs (Intel Xeon).", "r²SCAN single point, 39 runs: from 34 s (9 atoms, 768 k-points) to 5.6 min (36 atoms, 192 k-points) on 16 vCPUs (Intel Xeon), summing to 87 min.", "phonopy, phonon spectrum and thermal properties from given force constants (9 atoms): 1 s on 4 vCPUs (AMD EPYC).", "phonopy, phonon density of states from given force constants (9 atoms): 1 s on 4 vCPUs (AMD EPYC).", "phonopy, phonon dispersion from given force constants (9 atoms): 1 s on 4 vCPUs (AMD EPYC).", "Together these used 23 vCPU-hours."]}}